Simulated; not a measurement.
{"property": "binding energies and charge levels of a defect pair", "host": "monoclinic ZrO₂", "formula": "ZrO2", "space_group": "P2_1/c", "defect": "Ta on a site of Zr next to a vacancy of O", "symbol": "Ta_Zr–v_O", "method": "The defects' values and the gaps are calculated by DFT, and not measured. The main ones are the hybrid HSE06's, with PBE0's and r²SCAN's beside them where those were obtained. The program is the DFT code, a plane-wave PAW code, at 420 eV, with one mean-value k-point in each supercell. In every functional the cell is held at r²SCAN's lattice, and the host's sites and the distances between them are r²SCAN's. At each charge r²SCAN relaxed many starts in the small cell (sites, bonds made or broken, spins and random moves), and the best of those in the main cell. HSE06 then relaxed the best few at the charges that might be stable, with further starts where a carrier might settle on one atom. PBE0, whose gap is wider, relaxed HSE06's lowest states again. Charged cells have Kumagai and Oba's correction (Phys. Rev. B 89, 195205), by our own code, with the static permittivity. Band edges are the perfect crystal's in the same functional, a hybrid's from a coarse mesh plus r²SCAN's change to a fine one, and they aren't shifted to the measured gap. A hybrid's band edges have the atoms where its own relaxed perfect supercell has them. As a check of the size, r²SCAN's lowest structures were relaxed again in the large cell. There is no spin–orbit coupling, dispersion term or vibrational energy. Each run's spin is collinear and fixed. Open shells with no net spin were tried only on dangling bonds in a covalent crystal, or where some moments had turned over by themselves. Holes on separate anions were mostly tried only with parallel spins, so their net spin is undecided.", "known_error": "Against 60 measured levels of pairs, most of them in Si and none a deep one in an oxide, this method's HSE06 missed by 0.09 eV on average and by at most 0.42, so close levels or spins may be in the wrong order, and 14 of the 60 came out metastable or at or beyond a band's edge. Against 18 measured binding energies HSE06 missed by 0.21 eV on average and by at most 0.74, nearly always binding too strongly. Other functionals' values weren't checked against measurements. Levels in wide-gap oxides and nitrides are probably less sure, since they move with the share of exact exchange. The large cell moved about 95% of r²SCAN's levels and bindings by 0.09 eV or less, though it tends to move a layered host's further. Searching 61 defects again, with three times the random moves, found a lower state in HSE06 for 5 of them, by 0.2 to 0.5 eV, and at 7 of 183 stable charges.", "definitions": "The two parts are nearest neighbours of their kinds of site, and an interstitial lies beside its partner or on an atom beside it. A binding energy is the separate parts' energy less the pair's, so it's positive where they attract. At a fixed charge the parts share it in the cheapest way that their counted states allow, which may leave a hole (h⁺) or an electron (e⁻) to the crystal. At a given Fermi level each has its own stable charge, and electrons come and go at that level. A neutral defect is the lowest of its neutral state and its charged ones with their carriers given to the crystal, at the band's edge or self-trapped. Each charge has the lowest sites, shape and spin that were found for it, so a level may join states on unlike sites. Levels are thermodynamic. Stable charges, structures and unlabelled values are HSE06's. A level at or just beyond an edge is of a localised state, and may lie inside the real gap, above all where HSE06's is too narrow. Another functional's values are for the same charges, from its own valence band, and may lie outside its own gap. They're left out where no such state was obtained in it, or its lowest isn't counted. A state isn't counted if a carrier has over 30% of its weight spread on the far half of the atoms, so shallow, hydrogen-like levels are missing, and such a donor or acceptor shows as charged across the gap. Nor is one in which the host breaks down at an extreme charge, by joining its anions with more holes than the parts bring or by further atoms leaving their sites, though most that have a milder charge's shape do count, as do most pairs with v_O at +2. Such states weren't searched in full. A state's energy is its cell's less the perfect cell's, with its electrons exchanged at the valence band's top and no reservoir for its atoms. Its nearest atoms are in Å from its middle. An atom's moment is the spin in its share of the cell, which can be a neighbour's dangling bond's. A small v is a vacancy.", "notes_with_values_in_HSE06_unless_they_name_another_method": ["Some of these results are doubtful; see the notes after them."], "band_gap_eV": {"HSE06": 5.29, "PBE0": 6.04, "r2SCAN": 4.16}, "binding_energies": {"at_fixed_charge": [{"reaction": "Ta_Zr(+1) + v_O(+2) → Ta_Zr–v_O(+3)", "binding_eV": {"HSE06": -0.32, "PBE0": -0.32, "r2SCAN": -0.32, "r2SCAN_in_the_large_cell": -0.34}}, {"reaction": "Ta_Zr(+1) + v_O(+1) → Ta_Zr–v_O(+2)", "binding_eV": {"HSE06": -0.07, "PBE0": -0.07, "r2SCAN": -0.07, "r2SCAN_in_the_large_cell": -0.08}}, {"reaction": "Ta_Zr(+1) + v_O(0) → Ta_Zr–v_O(+1)", "binding_eV": {"HSE06": 0.34, "PBE0": 0.34, "r2SCAN": 0.34, "r2SCAN_in_the_large_cell": 0.35}}, {"reaction": "Ta_Zr(0) + v_O(0) → Ta_Zr–v_O(0)", "binding_eV": {"HSE06": 0.55, "PBE0": 0.55, "r2SCAN": 0.57, "r2SCAN_in_the_large_cell": 0.57}}, {"reaction": "Ta_Zr(0) + v_O(-1) → Ta_Zr–v_O(-1)", "binding_eV": {"HSE06": 0.65, "PBE0": 0.65, "r2SCAN": 0.66, "r2SCAN_in_the_large_cell": 0.66}}, {"reaction": "Ta_Zr(0) + v_O(-1) + 2 e⁻ → Ta_Zr–v_O(-3)", "binding_eV": {"HSE06": 0.82}}], "by_fermi_level_in_HSE06": [{"fermi_level": "the host's own trapped hole's", "reaction": "Ta_Zr(+1) + v_O(+2) → Ta_Zr–v_O(+3)", "doubt": "Undecided, since in HSE06 it would move by -0.7 eV with the rearranged states that aren't counted.", "binding_eV": {"HSE06": -0.32}}, {"fermi_level": "mid-gap", "reaction": "Ta_Zr(+1) + v_O(+2) → Ta_Zr–v_O(+3)", "binding_eV": {"HSE06": -0.32}}, {"fermi_level": "the conduction band's bottom", "reaction": "Ta_Zr(0) + v_O(-1) + 2 e⁻ → Ta_Zr–v_O(-3)", "binding_eV": {"HSE06": 0.82}}], "between_neutral_defects_in_HSE06": {"binding_eV": {"HSE06": 0.55}, "with_their_carriers_in_the_crystal": []}, "further_apart_in_r2SCAN": {"charge": 3, "about": "Some pairings beyond nearest neighbours, on the nearest pair's kinds of site, each relaxed once at its spin, with no search. A negative energy means that it's bound more strongly.", "pairings": [{"sites_apart_Å": 3.61, "energy_above_the_nearest_pair_eV": {"r2SCAN": 0.04}}, {"sites_apart_Å": 3.75, "energy_above_the_nearest_pair_eV": {"r2SCAN": -0.06}}, {"sites_apart_Å": 3.96, "energy_above_the_nearest_pair_eV": {"r2SCAN": 0.01}}, {"sites_apart_Å": 4.31, "energy_above_the_nearest_pair_eV": {"r2SCAN": -0.08}}, {"sites_apart_Å": 4.57, "energy_above_the_nearest_pair_eV": {"r2SCAN": -0.06}}, {"sites_apart_Å": 4.81, "energy_above_the_nearest_pair_eV": {"r2SCAN": -0.05}}, {"sites_apart_Å": 4.91, "energy_above_the_nearest_pair_eV": {"r2SCAN": -0.09}}, {"sites_apart_Å": 5.02, "energy_above_the_nearest_pair_eV": {"r2SCAN": -0.07}}]}}, "stable_charges_in_HSE06": [3, 2, 1, 0, -1, -3], "charge_transition_levels": [{"transition": "(+3/+2)", "above_valence_band_eV": {"HSE06": 3.44, "PBE0": 3.83, "r2SCAN": 2.61, "r2SCAN_in_the_large_cell": 2.6}, "below_conduction_band_in_HSE06_eV": 1.85}, {"transition": "(+2/+1)", "above_valence_band_eV": {"HSE06": 3.65, "PBE0": 4.03, "r2SCAN": 2.92, "r2SCAN_in_the_large_cell": 2.91}, "below_conduction_band_in_HSE06_eV": 1.64}, {"transition": "(+1/0)", "above_valence_band_eV": {"HSE06": 4.39, "PBE0": 4.79, "r2SCAN": 3.64, "r2SCAN_in_the_large_cell": 3.65}, "below_conduction_band_in_HSE06_eV": 0.89}, {"transition": "(0/-1)", "above_valence_band_eV": {"HSE06": 4.9, "PBE0": 5.3, "r2SCAN": 4.05, "r2SCAN_in_the_large_cell": 4.06}, "below_conduction_band_in_HSE06_eV": 0.39}, {"transition": "(-1/-3)", "above_valence_band_eV": {"HSE06": 5.2, "PBE0": 5.61, "r2SCAN": 4.36, "r2SCAN_in_the_large_cell": 4.36}, "below_conduction_band_in_HSE06_eV": 0.08}], "levels_of_metastable_charges_between": [{"transition": "(-1/-2)", "above_valence_band_eV": {"HSE06": 5.21, "PBE0": 5.61, "r2SCAN": 4.31, "r2SCAN_in_the_large_cell": 4.32}, "below_conduction_band_in_HSE06_eV": 0.08}, {"transition": "(-2/-3)", "above_valence_band_eV": {"HSE06": 5.2, "PBE0": 5.61, "r2SCAN": 4.4, "r2SCAN_in_the_large_cell": 4.4}, "below_conduction_band_in_HSE06_eV": 0.09}], "parts_alone": {"Ta_Zr": {"stable_charges_in_HSE06": [1, 0], "charge_transition_levels": [{"transition": "(+1/0)", "above_valence_band_eV": {"HSE06": 4.6, "PBE0": 4.99, "r2SCAN": 3.87, "r2SCAN_in_the_large_cell": 3.87}, "below_conduction_band_in_HSE06_eV": 0.69}]}, "v_O": {"stable_charges_in_HSE06": [2, 1, 0, -1], "charge_transition_levels": [{"transition": "(+2/+1)", "above_valence_band_eV": {"HSE06": 3.69, "PBE0": 4.07, "r2SCAN": 2.86, "r2SCAN_in_the_large_cell": 2.86}, "below_conduction_band_in_HSE06_eV": 1.6}, {"transition": "(+1/0)", "above_valence_band_eV": {"HSE06": 4.06, "PBE0": 4.44, "r2SCAN": 3.33, "r2SCAN_in_the_large_cell": 3.33}, "below_conduction_band_in_HSE06_eV": 1.23}, {"transition": "(0/-1)", "above_valence_band_eV": {"HSE06": 5.0, "PBE0": 5.41, "r2SCAN": 4.14, "r2SCAN_in_the_large_cell": 4.15}, "below_conduction_band_in_HSE06_eV": 0.28}], "levels_at_or_just_beyond_an_edge_in_HSE06": [{"transition": "(-1/-2)", "above_valence_band_eV": {"HSE06": 5.31, "PBE0": 5.72, "r2SCAN": 4.4, "r2SCAN_in_the_large_cell": 4.41}, "below_conduction_band_in_HSE06_eV": -0.03, "below_conduction_band_in_PBE0_eV": 0.32}]}}, "states": [{"method": "HSE06", "charge": 3, "stable_for_fermi_levels_eV": [0.0, 3.44], "net_spin_μB": 0, "structure": "One Ta lies on a 7-fold site of Zr, with 6 O at 1.91 to 2.18 Å. A 3-fold site of O is empty, 2.33 Å from the Ta.", "energy_eV": {"HSE06": -5184.532}, "of_which_Kumagai_Oba_correction_eV": 0.553, "nearest_atoms": ["Ta 0.40 0.37 1.03", "O -1.20 1.22 0.44", "O 1.00 1.73 2.28", "O -0.78 -1.11 1.54", "O 1.44 -0.75 -0.21", "O 1.48 -0.72 2.49", "O 1.39 1.81 -0.28", "Zr -2.32 0.81 -1.37", "Zr 0.90 -2.07 -1.86", "O -0.06 -1.05 -3.43", "O -0.91 2.09 -2.07", "O -0.94 -2.91 -1.97", "O -2.82 -0.72 -2.70", "O -3.19 -0.80 -0.10"], "next_state_found": {"method": "HSE06", "higher_by_eV": {"HSE06": 0.14}, "net_spin_μB": 0, "structure": "One Ta lies 0.30 Å from a 7-fold site of Zr, with 6 O at 1.92 to 2.14 Å. A 3-fold site of O is empty, 2.37 Å from the Ta."}}, {"method": "HSE06", "charge": 2, "stable_for_fermi_levels_eV": [3.44, 3.65], "net_spin_μB": 1, "structure": "One Ta lies on a 7-fold site of Zr, with 6 O at 1.93 to 2.20 Å. A 3-fold site of O is empty, 2.23 Å from the Ta. Its largest moments, in μB, are 0.30 on Ta, 0.22 on Zr and 0.11 on Zr.", "energy_eV": {"HSE06": -5181.092}, "of_which_Kumagai_Oba_correction_eV": 0.213, "nearest_atoms": ["Ta 0.38 0.34 0.99", "O -0.77 -1.10 1.55", "O -1.25 1.35 0.58", "O 1.00 1.75 2.28", "O 1.67 -0.80 -0.08", "Zr -2.18 0.79 -1.29", "O 1.49 -0.71 2.53", "Zr 0.88 -1.97 -1.76", "O 1.42 1.81 -0.28", "O -0.02 -1.07 -3.45", "O -0.88 2.15 -2.02", "O -0.92 -2.91 -1.95", "O -2.78 -0.72 -2.66", "O -3.19 -0.80 -0.05"], "next_state_found": {"method": "HSE06", "higher_by_eV": {"HSE06": 0.04}, "net_spin_μB": 1, "structure": "One Ta lies on a 7-fold site of Zr, with 6 O at 1.93 to 2.20 Å. A 3-fold site of O is empty, 2.23 Å from the Ta. Its largest moments, in μB, are 0.44 on Ta and 0.13 on Zr."}}, {"method": "HSE06", "charge": 1, "stable_for_fermi_levels_eV": [3.65, 4.39], "net_spin_μB": 0, "structure": "One Ta lies on a 7-fold site of Zr, with 6 O at 1.94 to 2.25 Å. A 4-fold site of O is empty, 2.24 Å from the Ta.", "energy_eV": {"HSE06": -5177.446}, "of_which_Kumagai_Oba_correction_eV": 0.03, "nearest_atoms": ["Ta -0.58 0.51 -0.81", "O -1.71 -0.89 -0.12", "O -2.21 1.61 -1.09", "O 0.93 -0.53 -1.66", "O 0.13 1.86 0.52", "O -1.31 -0.14 -2.66", "Zr 1.23 0.98 2.23", "Zr -0.99 -1.62 1.81", "O 0.50 2.06 -2.04", "Zr 1.71 -2.11 -0.41", "O 0.15 -0.58 3.39", "O 0.11 -3.15 0.57", "O 2.94 -0.14 2.52", "O 3.36 -0.93 -0.08", "O 2.44 -2.74 1.49"], "next_state_found": {"method": "HSE06", "higher_by_eV": {"HSE06": 0.05}, "net_spin_μB": 0, "structure": "One Ta lies on a 7-fold site of Zr, with 6 O at 1.91 to 2.27 Å. A 3-fold site of O is empty, 2.15 Å from the Ta."}}, {"method": "HSE06", "charge": 0, "stable_for_fermi_levels_eV": [4.39, 4.9], "net_spin_μB": 1, "structure": "One Ta lies on a 7-fold site of Zr, with 6 O at 2.03 to 2.22 Å. A 4-fold site of O is empty, 2.06 Å from the Ta. Its largest moments, in μB, are 0.60 on Ta.", "energy_eV": {"HSE06": -5173.052}, "of_which_Kumagai_Oba_correction_eV": 0, "nearest_atoms": ["Ta -0.75 0.52 0.47", "O -1.51 -0.03 -1.33", "O -2.03 -0.85 1.26", "O -2.50 1.70 0.20", "Zr 1.39 -2.01 0.94", "O 0.31 -0.43 2.08", "O -0.15 2.03 1.89", "O 0.25 2.13 -0.70", "Zr -0.41 -1.58 -2.07", "Zr 1.85 1.06 -1.68", "O 0.34 -3.02 -0.71", "O 1.16 -0.47 -3.00", "O 3.11 -0.89 1.24", "O 3.53 -0.10 -1.36", "O 2.63 1.74 0.19"], "next_state_found": {"method": "HSE06", "higher_by_eV": {"HSE06": 0.22}, "net_spin_μB": 1, "structure": "One Ta lies on a 7-fold site of Zr, with 6 O at 1.98 to 2.27 Å. A 4-fold site of O is empty, 2.19 Å from the Ta. Its largest moments, in μB, are 0.53 on Ta."}}, {"method": "HSE06", "charge": -1, "stable_for_fermi_levels_eV": [4.9, 5.2], "net_spin_μB": 0, "structure": "One Ta lies on a 7-fold site of Zr, with 6 O at 2.00 to 2.24 Å. A 4-fold site of O is empty, 1.95 Å from the Ta.", "energy_eV": {"HSE06": -5168.153}, "of_which_Kumagai_Oba_correction_eV": 0.122, "nearest_atoms": ["Ta -0.72 0.50 0.44", "O -1.54 0.03 -1.33", "Zr 1.30 -1.93 0.92", "O -2.08 -0.84 1.31", "O 0.29 -0.40 2.13", "O -2.54 1.71 0.24", "Zr -0.43 -1.57 -1.98", "O 0.19 2.19 -0.66", "O -0.16 2.06 1.94", "Zr 1.79 1.07 -1.63", "O 1.13 -0.46 -2.96", "O 0.31 -3.06 -0.69", "O 3.08 -0.85 1.27", "O 3.51 -0.07 -1.34"], "next_state_found": {"method": "HSE06", "higher_by_eV": {"HSE06": 0.27}, "net_spin_μB": 0, "structure": "One Ta lies on a 7-fold site of Zr, with 6 O at 1.97 to 2.33 Å. A 4-fold site of O is empty, 2.14 Å from the Ta."}}, {"method": "HSE06", "charge": -2, "stable_for_fermi_levels_eV": null, "net_spin_μB": 1, "structure": "One Ta lies 0.37 Å from a 7-fold site of Zr, with 6 O at 2.03 to 2.37 Å. A 4-fold site of O is empty, 1.81 Å from the Ta. Its largest moments, in μB, are 0.55 on Ta.", "energy_eV": {"HSE06": -5162.947}, "of_which_Kumagai_Oba_correction_eV": 0.395}, {"method": "HSE06", "charge": -3, "stable_for_fermi_levels_eV": [5.2, 5.29], "net_spin_μB": 0, "structure": "One Ta lies 0.66 Å from a 7-fold site of Zr, with 4 O at 2.04 to 2.17 Å and 2 Zr at 2.74 to 2.83 Å. A 3-fold site of O is empty, 1.50 Å from the Ta.", "energy_eV": {"HSE06": -5157.745}, "of_which_Kumagai_Oba_correction_eV": 0.8, "nearest_atoms": ["Ta 0.28 0.25 0.65", "Zr 0.84 -1.62 -1.27", "O -1.29 1.51 0.96", "Zr -2.01 0.83 -0.90", "O -0.64 -1.05 1.96", "O 2.17 -0.74 0.35", "O 1.50 1.96 0.10", "O 0.09 -1.05 -3.22", "O -0.87 -2.86 -1.65", "O -0.85 2.39 -1.67", "O 1.21 1.96 2.80", "O -2.71 -0.66 -2.34", "O 1.75 -0.77 3.08"], "next_state_found": {"method": "HSE06", "higher_by_eV": {"HSE06": 0.03}, "net_spin_μB": 0, "structure": "One Ta lies 0.32 Å from a 7-fold site of Zr, with 6 O at 2.04 to 2.35 Å. A 4-fold site of O is empty, 1.95 Å from the Ta."}}, {"method": "HSE06", "charge": -4, "stable_for_fermi_levels_eV": null, "net_spin_μB": 1, "structure": "One Ta lies 0.42 Å from a 7-fold site of Zr, with 6 O at 2.03 to 2.44 Å. A 4-fold site of O is empty, 1.77 Å from the Ta. Its largest moments, in μB, are 0.28 on Zr, 0.16 on Zr and 0.11 on Zr.", "energy_eV": {"HSE06": -5152.179}, "of_which_Kumagai_Oba_correction_eV": 1.364}, {"method": "HSE06", "charge": -5, "stable_for_fermi_levels_eV": null, "net_spin_μB": 0, "structure": "One Ta lies 0.37 Å from a 7-fold site of Zr, with 6 O at 2.05 to 2.39 Å. A 4-fold site of O is empty, 1.82 Å from the Ta.", "energy_eV": {"HSE06": -5146.54}, "of_which_Kumagai_Oba_correction_eV": 2.043}], "search": {"charges_tried": [-5, -4, -3, -2, -1, 0, 1, 2, 3, 4], "r2SCAN_relaxations_in_the_small_cell": 508, "r2SCAN_relaxations_in_the_main_cell": 52, "HSE06_relaxations": 37}, "host_crystal": {"lattice": "relaxed in r²SCAN", "primitive_cell_Å": ["5.1540 0.0000 -0.0098", "0.0000 5.2256 0.0000", "-0.8618 0.0000 5.2606"], "atoms_Å": ["Zr 0.9036 0.2201 1.5249", "Zr 3.3885 5.0055 3.7259", "Zr 3.8195 2.8328 1.0956", "Zr 0.4727 2.3927 4.1552", "O -0.1904 3.8812 2.7459", "O 4.4826 1.3444 2.5049", "O 4.0516 1.2684 5.1352", "O 0.2405 3.9572 0.1156", "O 1.6574 0.8734 3.4432", "O 2.6348 4.3522 1.8076", "O 2.2039 3.4861 4.4379", "O 2.0883 1.7394 0.8129"], "static_permittivity_in_r2SCAN_xx_yy_zz": [22.5, 21.0, 16.8], "supercells": {"small": {"atoms": 72, "nearest_image_Å": 9.6}, "main": {"atoms": 144, "nearest_image_Å": 12.5, "matrix": [[-1, -2, -1], [1, -2, 1], [-2, 1, 1]], "k_point": [0.23, -0.23, 0.208]}, "large": {"atoms": 288, "nearest_image_Å": 16}}}, "notes_on_the_results": {"notes_with_values_in_HSE06_unless_they_name_another_method": ["The perfect crystal may itself gain by joining two O atoms where the Fermi level is near the valence band, so values there may be those of a metastable host.", "Ta_Zr(+3) has a state in which atoms of the host have joined or left their sites to take the further holes, which isn't counted. It would lie under the less positive charges for a Fermi level below 0.55 eV.", "In HSE06 the host traps a hole by itself, 0.21 eV from the band's edge, so a further one that a defect holds no more than 0.05 eV deeper isn't counted."]}, "run_times": ["search of many r²SCAN relaxations, four at a time, in the small cell, 15 runs (71 to 72 atoms): 658 to 1,442 s each on 16 vCPUs (AMD EPYC).", "r²SCAN relaxation, in the main cell, 61 runs: 39 to 305 s each on 8 vCPUs (AMD EPYC, Intel Xeon).", "HSE06 band edges, in the primitive cell (12 atoms): 15 s on 32 vCPUs (AMD EPYC).", "r²SCAN band edges, in the primitive cell, 2 runs (12 atoms): 4 to 33 s each on 32 vCPUs (AMD EPYC).", "HSE06 relaxation, in the main cell, 38 runs: 6 to 26 s each on one H100.", "r²SCAN relaxation, in the large cell, 8 runs: 4 to 11 s each on one H100.", "PBE0 relaxation, in the main cell, 8 runs: 6 to 13 s each on one H100.", "PBE0 band edges, in the primitive cell (12 atoms): 13 s on 32 vCPUs (AMD EPYC).", "HSE06 band edges, in the primitive cell (12 atoms): 33 s on 16 vCPUs (Intel Xeon).", "PBE0 band edges, in the primitive cell (12 atoms): 25 s on 16 vCPUs (Intel Xeon)."]}